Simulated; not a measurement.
{"formula": "In2CrTe4", "space_group": "P-3m1", "property": "Bader charges", "method": {"name": "r²SCAN+rVV10, with Bader's analysis of the density", "program": "our DFT code", "known_error": "In our tests on over 100 crystals, our DFT code's and VASP's mean charges of an element differed by 0.01 e in the median, and by about 0.3 e at most, in perchlorates, where our DFT code's match a calculation with all the electrons."}, "notes": ["Sites are numbered by element in the order of the structure's list, and are given only where an element's atoms differ by 0.05 e or more.", "A Bader charge is not an oxidation state: in a salt it's usually smaller, and in an alloy it also counts how the atoms share the space.", "Our own script averages the atoms' charges, and gives any maximum of the density on a bond between two like atoms of a non-metal or metalloid to those atoms.", "Electrons between the atoms, as in an electride, count as an atom's unless the density has a maximum there.", "The values leave out spin–orbit coupling.", "The remaining notes are on the crystal's structure and ground state.", "r²SCAN+rVV10 can give a metal moments that are too large, or that the real one lacks, and can choose the wrong order."], "caution": "The crystal's structure or ground state is in some doubt; see the notes after the results.", "values": {"mean_charges_e": {"In": 0.76, "Cr": 0.95, "Te": -0.62}, "charges_of_unlike_sites_e": {"Te1": -0.68, "Te2": -0.56}, "mean_basin_volumes_Å3": {"In": 25.0, "Cr": 14.0, "Te": 41.6}}, "structure": {"cell": {"a": 4.301, "c": 14.388}, "sites": [["In", "2d", "1/3", "2/3", 0.2885], ["Cr", "1a", 0, 0, 0], ["Te", "2d", "1/3", "2/3", 0.096], ["Te", "2d", "1/3", "2/3", 0.6159]], "relaxed_in": "r²SCAN+rVV10", "starting_structure": "a calculated one, made by putting other elements into a structure from the Materials Project or the Crystallography Open Database and relaxing it with the learned potential PET-OMat"}, "ground_state": {"method": "r²SCAN+rVV10", "program": "our DFT code", "energy_above_hull_meV_per_atom": 38, "magnetic_order": "ferromagnetic", "kind_of_order_is_decided_in_this_method": false}, "notes_on_the_results": {"notes": ["The remaining notes are on the crystal's structure and ground state.", "The magnetic order is undecided, since the lowest states are too close to rank with confidence."]}, "run_times": {"this_property": ["Our DFT code, r²SCAN+rVV10 single point with Bader charges (7 atoms, 576 k-points, spin-polarised): 24 s on 16 vCPUs (AMD EPYC)."]}}